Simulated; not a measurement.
{"formula": "K2NiSb2", "space_group": "Cmcm", "property": "electric field gradients and quadrupole couplings", "method": {"name": "r²SCAN+rVV10", "program": "our DFT code", "known_error": "In our tests on 74 crystals, 83 quadrupole couplings of various elements lay typically 10% from the measured ones, and within 25% four times in five, though small ones can be far off."}, "notes": ["The gradients are for atoms at rest. Vzz is the tensor's principal value of largest size. A coupling is the size of eQVzz/h, for the isotope's tabulated quadrupole moment Q (Stone, IAEA, INDC(NDS)-0833, 2021). A site's number counts its element's sites in the structure's order.", "Spin–orbit coupling is left out, which can move the gradients at and beside Sb. In our tests it moved some heavy elements' by next to nothing, and Bi's in Bi₂Se₃ by over half.", "The gradient at Ni is less sure than the known error says. In our repeats of gradients over 0.3 × 10²¹ V/m² that passed our other checks, our DFT code's and VASP's sizes differed by over a quarter at 17 of 48 sites of Ni and 12 of 44 of Ir, against 4% of all others.", "The remaining notes are on the crystal's structure and ground state.", "Without spin–orbit coupling, a narrow gap in r²SCAN+rVV10 of a compound of Sb, Te, Hg or Tl can be too wide as well as too narrow."], "values": {"sites": {"K1": {"Vzz_1e21_V_per_m2": 1.77, "asymmetry": 0.14, "isotope": "39K", "quadrupole_coupling_size_MHz": 2.59, "highest_NQR_line_MHz": 1.3}, "K2": {"Vzz_1e21_V_per_m2": 0.44, "asymmetry": 0.23, "isotope": "39K", "quadrupole_coupling_size_MHz": 0.647, "highest_NQR_line_MHz": 0.326}, "Ni": {"Vzz_1e21_V_per_m2": -5.78, "asymmetry": 0.42, "isotope": "61Ni", "quadrupole_coupling_size_MHz": 22.7, "highest_NQR_line_MHz": 11.7}, "Sb": {"Vzz_1e21_V_per_m2": 28.4, "asymmetry": 0.07, "Vzz_axis": "at 72° to its shortest bond (to Ni)", "isotope": "121Sb", "quadrupole_coupling_size_MHz": 373, "highest_NQR_line_MHz": 112}}}, "structure": {"cell": {"a": 7.091, "b": 13.982, "c": 6.12}, "sites": [["K", "4c", 0, 0.1979, 0.25], ["K", "4c", 0, 0.6064, 0.25], ["Ni", "4a", 0, 0, 0], ["Sb", "8g", 0.1978, 0.8982, 0.25]], "relaxed_in": "r²SCAN+rVV10", "starting_structure": "a calculated one from the Alexandria database"}, "ground_state": {"method": "r²SCAN+rVV10", "program": "our DFT code", "energy_above_hull_meV_per_atom": 34, "magnetic_order": "none"}, "notes_on_the_results": {"notes": ["Among the atoms of Sb, Vzz lies along 2 different directions.", "By Löwdin's projections, Sb's p orbital along the axis of Vzz holds 1.08 electrons, and the two across it 1.43 each on average. These counts move charge from anions to cations, so they compare only between sites with like neighbours, and to about 0.03 electron. In our tests such counts followed large changes of a gradient, but not always those of about 10%."]}, "run_times": {"this_property": ["Our DFT code, r²SCAN+rVV10 single point with electric field gradients (10 atoms, 128 k-points): 34 s on 4 vCPUs (Intel Xeon).", "Our DFT code, r²SCAN+rVV10 single point (10 atoms, 128 k-points): 44 s on 4 vCPUs (Intel Xeon).", "Together these used 5.2 vCPU-minutes."]}}